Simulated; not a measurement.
{"formula": "Zr6C2N", "space_group": "P-31m", "property": "magnetic moments under pressure", "method": {"name": "r²SCAN, from cells of slightly less and more volume with the shape and atoms relaxed, at 0 K", "program": "dft", "known_error": "In our tests of r²SCAN on three strongly magnetic metals, the net moment's fall with pressure was within 12% of the measured one in two of them, but three times too small in YFe₂, and in 29 crystals whose d ln m/d ln V was 1 or more, another meta-GGA found no magnetic order in half, and typically differed by a factor of two in the rest."}, "caution": "Some of these results are doubtful; see the notes after them.", "values": {"log_moment_slope_with_log_volume": null, "hydrostatic_bulk_modulus_GPa": 131}, "structure": {"cell": {"a": 5.74, "c": 5.381}, "sites": [["Zr", "6k", 0.3314, 0, 0.2358], ["C", "2c", "1/3", "2/3", 0], ["N", "1a", 0, 0, 0]], "relaxed_in": "r²SCAN", "starting_structure": "a calculated one from the Alexandria database"}, "ground_state": {"method": "r²SCAN", "program": "dft", "energy_above_hull_meV_per_atom": 58, "magnetic_order": "ferromagnetic", "kind_of_order_is_decided_in_this_method": false}, "notes_on_the_results": {"notes": ["With 2% less and more volume (steps of 0.02 in ln V), and the shape and atoms relaxed, in the same magnetic order, the pressure changes by +2.73 and −2.52 GPa, which is a bulk modulus of 131 GPa. Each 1% of volume changes a by 0.31% and c by 0.37%.", "The integral of the spin density's size, which is 0.17 μB per atom, changes by +4.11% when squeezed and by −9.15% when stretched. Those make no single slope, as where the spin state changes. The squeezed side alone gives a d ln m/d ln V of −2.06 and the stretched side −4.58, and neither counts as a result.", "Its elastic constants didn't settle whether the structure is mechanically stable, and these results are for it with its symmetry kept.", "The remaining notes are on the crystal's structure and ground state.", "Another structure of this formula, one from Alexandria in space group P4_2/mnm, lies 6 meV per atom below the crystal.", "The magnetic order is undecided, since the lowest states are too close to rank with confidence. DFT often gives a metal weak moments that the real one lacks, so this one's may not be real."]}, "run_times": {"this_property": ["r²SCAN relaxation in a fixed cell, 5 runs (9 atoms, 9×9×9 k-mesh, spin-polarised): from 14 s (1 step) to 27 s (3 steps) on 16 vCPUs (AMD EPYC), summing to 1.8 min."]}}